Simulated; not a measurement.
{"formula": "LiCuVO4", "space_group": "Imma", "property": "altermagnetism and spin splitting", "method": {"name": "r²SCAN+U (U = 3 eV on Cu and 1 eV on V)", "program": "dft", "known_error": "Its classing of a given order agreed with a second analysis for all 137 antiferromagnets in our tests, so it is as sure as the calculated order and structure."}, "notes": ["These values belong to the calculated collinear order, which may well not be the real one, and another order would have others.", "In the calculated order, spins are opposed in half of the Cu–Cu pairs at 2.88 Å. The real crystal's pattern can be another.", "The remaining notes are on the crystal's structure and ground state.", "In our tests on ten oxides and oxychlorides of divalent Cu, the gap in r²SCAN with a U missed measured ones by 0.4 eV on average, and was from 1.0 too narrow to 0.4 too wide.", "r²SCAN+U can choose the wrong magnetic order, or give one to a crystal that really has none."], "caution": "The crystal's structure or ground state is in some doubt; see the notes after the results.", "values": {"is_altermagnet": false, "largest_spin_moment_within_a_sphere_μB": 0.71, "best_other_order_less_best_altermagnet_meV_per_magnetic_atom": -8.6}, "measured": ["Measured: ordered moment 0.31 μB (orthorhombically distorted inverse spinel, single crystal, for Cu, elastic neutron diffraction)."], "structure": {"cell": {"a": 5.759, "b": 5.647, "c": 8.741}, "sites": [["Li", "4a", 0, 0, 0], ["Cu", "4c", 0.25, 0.25, 0.25], ["V", "4e", 0, 0.25, 0.6334], ["O", "8h", 0, 0.0121, 0.2508], ["O", "8i", 0.2359, 0.25, 0.5228]], "relaxed_in": "r²SCAN+U (U = 3 eV on Cu and 1 eV on V)", "starting_structure": "a calculated one from the Materials Project"}, "ground_state": {"method": "r²SCAN+U", "program": "dft", "energy_above_hull_meV_per_atom": 1, "magnetic_order": "antiferromagnetic"}, "notes_on_the_results": {"notes": ["It isn't an altermagnet, since a translation takes one spin's atoms to the other's, which makes the two spins' bands the same at every k-point. Of the orders that were searched, the best altermagnet lies 8.6 meV per Cu higher. That compares the best order of each sort on the structure and k-points of the search's rougher runs, and so leaves out what each gains by relaxing.", "The remaining notes are on the crystal's structure and ground state.", "The crystal's relaxation moved far from the starting structure.", "Learned potentials relaxed some other structures of this formula and put them higher, and DFT didn't calculate them, so one may still be lower."]}}